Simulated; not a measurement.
{"material": "amorphous SiO₂/largely crystalline HfO₂ with an oxide layer of 75% Cs and 25% Mg", "family": "dipole layers between amorphous silica and largely crystalline hafnia", "design": {"dopant": "Cs", "codopant": "Mg", "share": 25}, "added_cations_1e14_per_cm2": {"Cs": 5.44, "Mg": 1.81}, "method": "Learned potentials made this structure. NEP89 quenched the two films, and PET-MAD relaxed them, and then, with every mass set to 25 u, melted the middle of the stack at 5000 K, held it at 3200 K for 4.5 ps, cooled it to 1400 K in 9 ps and then to 100 K, and relaxed it. r²SCAN at 500 eV (PAW, Γ point, dipole correction) then relaxed it for up to 12 steps, towards 0.12 eV/Å. Atoms tagged 0 stayed where the potentials put them, and those tagged 2 moved as one body. The undoped stacks' and crystalline oxides' values were calculated beforehand in the DFT code, with the same PAW files. A threshold shift is the vacuum step of a blank, which is the same stack with a layer of HfO₂, less this stack's.", "check_against_measurements": "This method missed its check: for six elements, differences between mean shifts were 0.32 V off, where 0.25 was allowed and predicting no change gives 0.44. That supports a large change's direction, and not its size. The other quantities are unchecked. No measured shift was compared for Cs.", "limits": "There is no silicon channel, gate metal or fixed charge, and the layer was put at the interface by hand. The potentials have no explicit long-range electrostatics. PET-MAD's energies favour large dipoles more than r²SCAN's do, so it probably exaggerates differences between layers. The slab's free faces can set its gap. The melt's height is fixed by an assumed volume for each oxide, which the added thickness mostly repeats.", "note": "This is one small glass. Its step scatters from glass to glass by 0.6 to 1.2 V, depending on the layer, so only the mean of many is a prediction. A state's shares are as the DFT code divides it among the atoms, and another division would give other shares.", "zero_of_the_shifts": "The blank only adds HfO₂ to HfO₂, which should shift nothing, yet its vacuum step lies 0.26 ± 0.05 V from that of the stack with no layer, for an unknown cause. So the zero of these shifts is unsure by about that much, and those from the blank were mostly more negative than the measured ones.", "threshold_shift_of_all_cells_V": {"mean": -1.752, "standard_error": 0.116, "cells": 122, "mean_from_the_stack_with_no_layer": -1.481}, "r2SCAN": {"vacuum_step_hafnia_less_silica_eV": 0.706, "slab_gap_eV": 3.322, "highest_filled_state_shares": {"Si": 0.0, "O": 0.93, "Hf": 0.03, "Mg": 0.02, "Cs": 0.02}, "lowest_empty_state_shares": {"Si": 0.17, "O": 0.59, "Hf": 0.06, "Mg": 0.0, "Cs": 0.18}, "threshold_shift_V": -2.102, "largest_force_left_eV_per_angstrom": 0.115, "dopants": {"Cs": {"effective_coordination_number": 4.91, "oxygen_bond_angstrom": 3.046, "share_of_its_oxygens_on_Si": 0.63, "share_of_its_oxygens_on_Hf": 0.41}, "Mg": {"effective_coordination_number": 4.49, "oxygen_bond_angstrom": 2.01, "share_of_its_oxygens_on_Si": 0.1, "share_of_its_oxygens_on_Hf": 0.9}}, "Si_O_Si_bridges": 46, "oxygens_on_one_Si": 4, "O_O_bonds": 0}, "structure_from_the_learned_potentials": {"cell_angstrom": [10.5, 10.5, 30.0], "elements": "Si O O Si O O O O O O O O O O Si O O O O Si O Si O Si O O O Si O O Si O Si Si O O O O O Si O O Si Si Si Si Si O O O O O O Si Si O O O Si Si Si Si O O O O O O Si Si O O O O Hf O O Hf Hf O O Hf O O O O O Hf Hf O O Hf Hf O O Hf O O O O O Hf O O O Hf Hf Hf O O Hf O O O Hf O O O O O O O O Hf O Hf Hf Hf Hf O O O O O O O O Hf Hf Hf Hf O O O O O Mg Cs Cs O Cs O Cs Mg Cs O Cs", "tags": "1001111100110100100000001010110110011001000101000001100100111100111110012212212222211111122211212111212122211212122211221122112121112212122211111111111111111", "positions_angstrom": [[5.05, 4.794, 9.83], [6.033, 1.217, 6.42], [3.886, 8.082, 8.736], [3.815, 5.718, 12.276], [0.564, 1.17, 12.688], [0.071, 5.629, 12.633], [10.14, 0.204, 10.186], [3.495, 4.299, 9.724], [4.447, 2.524, 8.147], [1.002, 2.716, 5.384], [3.231, 4.168, 12.205], [7.63, 1.821, 11.217], [8.086, 0.843, 8.106], [1.727, 8.041, 9.999], [3.244, 1.565, 8.676], [6.092, 9.52, 7.952], [1.021, 3.594, 11.018], [9.304, 9.105, 8.155], [6.905, 5.936, 6.149], [1.547, 9.244, 5.987], [5.449, 5.414, 8.399], [9.769, 4.477, 8.616], [0.288, 3.91, 7.516], [2.596, 6.413, 6.11], [6.09, 0.007, 12.354], [10.462, 9.365, 5.708], [7.732, 9.921, 10.218], [6.982, 0.121, 7.122], [4.569, 5.844, 13.694], [4.919, 5.881, 11.05], [2.14, 1.703, 5.998], [8.811, 4.095, 11.557], [5.318, 7.228, 14.276], [4.805, 9.402, 8.923], [7.857, 9.764, 6.054], [8.79, 3.28, 9.182], [2.663, 6.881, 12.137], [8.753, 5.523, 7.926], [1.642, 5.239, 5.512], [2.611, 3.46, 10.837], [5.622, 3.816, 6.248], [9.032, 7.354, 6.091], [8.516, 5.862, 6.362], [7.535, 0.256, 11.613], [4.952, 2.414, 6.596], [10.429, 0.016, 11.873], [9.152, 8.893, 6.52], [4.192, 6.049, 6.091], [2.104, 0.169, 5.446], [2.278, 7.878, 5.405], [9.487, 4.816, 5.501], [2.884, 1.945, 10.23], [0.766, 9.047, 12.106], [5.515, 5.344, 6.763], [2.284, 7.912, 8.488], [5.358, 9.163, 10.4], [2.138, 6.531, 7.665], [2.01, 1.713, 7.634], [8.914, 10.342, 9.162], [2.138, 8.328, 11.56], [10.376, 4.739, 11.372], [7.861, 3.26, 10.524], [3.814, 0.082, 8.514], [1.738, 9.137, 7.591], [10.314, 5.385, 9.847], [8.832, 10.256, 12.477], [6.36, 3.881, 10.265], [3.392, 9.354, 11.977], [5.033, 9.271, 11.972], [0.465, 4.179, 5.926], [3.65, 2.209, 5.649], [5.62, 8.042, 12.829], [7.298, 10.106, 24.55], [2.05, 3.095, 24.568], [10.139, 10.114, 19.422], [2.05, 10.1, 24.555], [4.493, 6.592, 24.616], [2.34, 8.247, 20.35], [5.922, 3.095, 23.076], [9.737, 3.099, 24.614], [7.297, 3.102, 24.544], [0.677, 10.1, 23.084], [9.739, 6.602, 24.607], [0.909, 6.607, 20.803], [1.029, 1.28, 18.91], [0.716, 4.76, 18.858], [6.231, 3.151, 20.961], [7.141, 5.674, 16.789], [7.453, 4.868, 20.542], [2.05, 6.602, 24.566], [4.493, 3.09, 24.611], [0.679, 3.102, 23.093], [4.906, 6.49, 19.232], [8.726, 3.305, 20.339], [10.062, 4.85, 22.798], [4.971, 10.315, 19.104], [2.086, 8.348, 22.604], [0.939, 10.078, 20.954], [6.269, 1.406, 18.975], [4.91, 10.113, 17.168], [7.334, 8.35, 22.599], [10.094, 6.78, 18.996], [10.06, 8.351, 22.792], [0.89, 8.427, 18.839], [2.089, 4.852, 22.611], [8.592, 8.35, 24.181], [3.342, 1.343, 24.189], [7.562, 1.408, 20.439], [6.107, 8.359, 19.022], [7.336, 4.858, 22.595], [2.431, 1.307, 20.468], [4.493, 10.092, 24.614], [9.039, 1.297, 18.856], [9.739, 10.1, 24.607], [8.589, 1.35, 24.178], [7.333, 1.351, 22.592], [3.444, 6.554, 20.765], [8.91, 8.548, 18.905], [10.061, 1.353, 22.794], [4.806, 1.343, 22.792], [3.446, 9.983, 20.527], [9.057, 6.183, 17.367], [4.811, 4.846, 22.801], [3.342, 8.342, 24.19], [6.592, 5.018, 18.781], [7.495, 8.412, 20.435], [8.589, 4.85, 24.181], [10.362, 2.934, 19.268], [5.923, 10.096, 23.081], [0.856, 3.017, 20.933], [8.709, 10.161, 20.82], [3.788, 4.756, 18.988], [2.086, 1.355, 22.604], [4.809, 8.344, 22.798], [3.566, 7.994, 18.663], [7.299, 6.601, 24.56], [8.694, 6.492, 20.388], [0.68, 6.601, 23.089], [5.928, 6.596, 23.086], [3.345, 4.843, 24.194], [2.341, 4.831, 20.456], [6.23, 10.147, 20.918], [6.18, 6.573, 20.951], [6.722, 6.872, 15.002], [5.244, 6.405, 17.196], [7.338, 4.028, 15.957], [4.819, 3.032, 19.503], [9.671, 3.223, 14.32], [7.006, 1.195, 16.172], [3.329, 3.097, 20.875], [2.427, 0.124, 16.01], [4.238, 8.066, 15.094], [7.753, 7.024, 10.535], [4.732, 8.248, 16.954], [2.802, 5.179, 16.232], [3.728, 1.453, 18.938], [9.495, 7.64, 14.334]]}, "structure_after_r2SCAN": {"cell_angstrom": [10.5, 10.5, 30.0], "elements": "Si O O Si O O O O O O O O O O Si O O O O Si O Si O Si O O O Si O O Si O Si Si O O O O O Si O O Si Si Si Si Si O O O O O O Si Si O O O Si Si Si Si O O O O O O Si Si O O O O Hf O O Hf Hf O O Hf O O O O O Hf Hf O O Hf Hf O O Hf O O O O O Hf O O O Hf Hf Hf O O Hf O O O Hf O O O O O O O O Hf O Hf Hf Hf Hf O O O O O O O O Hf Hf Hf Hf O O O O O Mg Cs Cs O Cs O Cs Mg Cs O Cs", "tags": "1001111100110100100000001010110110011001000101000001100100111100111110012212212222211111122211212111212122211212122211221122112121112212122211111111111111111", "positions_angstrom": [[5.034, 4.779, 9.818], [6.033, 1.217, 6.42], [3.886, 8.082, 8.736], [3.776, 5.712, 12.235], [0.537, 1.169, 12.698], [0.043, 5.602, 12.63], [10.121, 0.218, 10.186], [3.474, 4.283, 9.69], [4.447, 2.524, 8.147], [1.002, 2.716, 5.384], [3.21, 4.155, 12.172], [7.579, 1.794, 11.157], [8.086, 0.843, 8.106], [1.692, 8.035, 9.978], [3.244, 1.565, 8.676], [6.092, 9.52, 7.952], [1.005, 3.561, 10.989], [9.304, 9.105, 8.155], [6.905, 5.936, 6.149], [1.547, 9.244, 5.987], [5.449, 5.414, 8.399], [9.769, 4.477, 8.616], [0.288, 3.91, 7.516], [2.596, 6.413, 6.11], [6.065, -0.002, 12.346], [10.462, 9.365, 5.708], [7.729, 9.891, 10.211], [6.982, 0.121, 7.122], [4.526, 5.84, 13.644], [4.881, 5.871, 11.015], [2.14, 1.703, 5.998], [8.805, 4.043, 11.549], [5.243, 7.267, 14.144], [4.805, 9.402, 8.923], [7.857, 9.764, 6.054], [8.777, 3.279, 9.158], [2.618, 6.865, 12.087], [8.753, 5.523, 7.926], [1.642, 5.239, 5.512], [2.594, 3.45, 10.815], [5.622, 3.816, 6.248], [9.032, 7.354, 6.091], [8.516, 5.862, 6.362], [7.509, 0.239, 11.596], [4.952, 2.414, 6.596], [10.405, 0.02, 11.875], [9.152, 8.893, 6.52], [4.192, 6.049, 6.091], [2.104, 0.169, 5.446], [2.278, 7.878, 5.405], [9.487, 4.816, 5.501], [2.886, 1.933, 10.226], [0.729, 9.045, 12.077], [5.515, 5.344, 6.763], [2.284, 7.912, 8.488], [5.366, 9.203, 10.381], [2.138, 6.531, 7.665], [2.01, 1.713, 7.634], [8.904, 10.334, 9.167], [2.103, 8.325, 11.542], [10.364, 4.693, 11.381], [7.846, 3.242, 10.502], [3.814, 0.082, 8.514], [1.738, 9.137, 7.591], [10.304, 5.363, 9.86], [8.808, 10.261, 12.462], [6.349, 3.875, 10.249], [3.364, 9.351, 11.912], [5.004, 9.27, 11.943], [0.465, 4.179, 5.926], [3.65, 2.209, 5.649], [5.618, 7.98, 12.665], [6.881, 10.119, 24.19], [1.633, 3.108, 24.207], [9.727, 10.128, 19.057], [1.634, 10.112, 24.195], [4.077, 6.605, 24.256], [1.941, 8.272, 19.996], [5.506, 3.108, 22.715], [9.321, 3.112, 24.253], [6.881, 3.115, 24.183], [0.261, 10.113, 22.723], [9.322, 6.615, 24.247], [0.502, 6.619, 20.441], [0.622, 1.314, 18.531], [0.334, 4.759, 18.509], [5.822, 3.167, 20.603], [6.803, 5.62, 16.544], [7.048, 4.876, 20.213], [1.633, 6.615, 24.205], [4.077, 3.103, 24.251], [0.263, 3.114, 22.732], [4.492, 6.492, 18.882], [8.318, 3.324, 19.978], [9.646, 4.863, 22.438], [4.57, 10.356, 18.79], [1.669, 8.36, 22.243], [0.53, 10.1, 20.579], [5.868, 1.438, 18.63], [4.557, 10.183, 16.844], [6.918, 8.362, 22.238], [9.715, 6.789, 18.708], [9.644, 8.364, 22.432], [0.494, 8.436, 18.476], [1.672, 4.865, 22.25], [8.176, 8.363, 23.82], [2.925, 1.355, 23.828], [7.162, 1.436, 20.087], [5.714, 8.368, 18.63], [6.919, 4.87, 22.234], [2.008, 1.334, 20.114], [4.076, 10.105, 24.254], [8.63, 1.317, 18.481], [9.322, 10.113, 24.246], [8.172, 1.363, 23.817], [6.916, 1.364, 22.232], [3.038, 6.566, 20.402], [8.513, 8.538, 18.549], [9.645, 1.366, 22.433], [4.39, 1.356, 22.432], [3.032, 10.009, 20.171], [8.733, 6.105, 17.063], [4.395, 4.859, 22.44], [2.925, 8.355, 23.829], [6.158, 5.003, 18.456], [7.082, 8.419, 20.07], [8.173, 4.863, 23.82], [9.951, 2.959, 18.918], [5.507, 10.109, 22.721], [0.448, 3.018, 20.57], [8.297, 10.173, 20.438], [3.367, 4.774, 18.611], [1.669, 1.368, 22.244], [4.393, 8.357, 22.438], [3.174, 8.016, 18.308], [6.883, 6.614, 24.199], [8.28, 6.501, 20.048], [0.264, 6.614, 22.728], [5.512, 6.609, 22.726], [2.928, 4.856, 23.834], [1.935, 4.84, 20.104], [5.82, 10.156, 20.544], [5.765, 6.59, 20.581], [6.65, 6.949, 14.858], [4.87, 6.413, 16.816], [6.998, 3.985, 15.678], [4.415, 3.057, 19.144], [9.489, 3.308, 14.42], [6.769, 1.107, 15.928], [2.925, 3.116, 20.511], [2.241, 0.6, 15.751], [4.137, 8.209, 14.776], [7.808, 7.005, 10.765], [4.432, 8.312, 16.684], [2.414, 5.348, 15.921], [3.312, 1.478, 18.578], [9.496, 7.68, 14.52]]}, "run_times": ["melt and quench of 2 cells with the learned potential PET-MAD, 64 runs (157 atoms): 2,923 to 5,324 s each on 4 vCPUs (AMD EPYC, Intel Xeon).", "r²SCAN relaxation, 126 runs (157 atoms): 111 to 1,093 s each on 16 vCPUs (AMD EPYC, Intel Xeon).", "HSE06 single point, 4 runs (157 atoms): 379 to 848 s each on 16 vCPUs (AMD EPYC, Intel Xeon)."]}